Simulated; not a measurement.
{"formula": "Ca6P3O", "space_group": "Cmc2_1", "property": "Bader charges", "method": {"name": "r²SCAN+rVV10, with Bader's analysis of the density", "program": "our DFT code", "known_error": "In our tests on over 100 crystals, our DFT code's and VASP's mean charges of an element differed by 0.01 e in the median, and by about 0.3 e at most, in perchlorates, where our DFT code's match a calculation with all the electrons."}, "notes": ["Sites are numbered by element in the order of the structure's list, and are given only where an element's atoms differ by 0.05 e or more.", "A Bader charge is not an oxidation state: in a salt it's usually smaller, and in an alloy it also counts how the atoms share the space.", "Our own script averages the atoms' charges, and gives any maximum of the density on a bond between two like atoms of a non-metal or metalloid to those atoms.", "Electrons between the atoms, as in an electride, count as an atom's unless the density has a maximum there."], "caution": "The crystal's structure or ground state is in some doubt; see the notes after the results.", "structure": {"cell": {"a": 11.118, "b": 13.734, "c": 6.687}, "sites": [["Ca", "4a", 0, 0.0413, 0], ["Ca", "4a", 0, 0.2174, 0.4853], ["Ca", "8b", 0.1485, 0.2616, 1.0004], ["Ca", "8b", 0.1561, 0.4812, 0.4696], ["P", "4a", 0, 0.3844, 0.7511], ["P", "8b", 0.1828, 0.1067, 0.6972], ["O", "4a", 0, 0.1822, 0.1586]], "relaxed_in": "r²SCAN+rVV10", "starting_structure": "a calculated one from the Alexandria database"}, "values": {"mean_charges_e": {"Ca": 1.39, "P": -2.27, "O": -1.56}, "charges_of_unlike_sites_e": {"Ca1": 1.44, "Ca2": 1.41, "Ca3": 1.41, "Ca4": 1.35, "P1": -2.39, "P2": -2.21}, "mean_basin_volumes_Å3": {"Ca": 15.8, "P": 46.4, "O": 21.4}}, "ground_state": {"method": "r²SCAN+rVV10", "program": "our DFT code", "energy_above_hull_meV_per_atom": 115, "magnetic_order": "ferromagnetic", "kind_of_order_is_decided_in_this_method": false}, "notes_on_the_results": {"notes": ["The remaining notes are on the crystal's structure and ground state.", "The magnetic order is undecided, since a rougher run with opposed spins, which are slight within the atomic spheres, ended near or below parallel spins and wasn't followed up. DFT often gives a metal weak moments that the real one lacks, so this one's may not be real."]}, "run_times": {"this_property": ["Our DFT code, r²SCAN+rVV10 single point with Bader charges (20 atoms, 192 k-points, spin-polarised): 4.0 min on 16 vCPUs (Intel Xeon)."]}}